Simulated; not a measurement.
{"formula": "YNi5Sn2", "space_group": "Immm", "property": "electric field gradients and quadrupole couplings", "method": {"name": "r²SCAN", "program": "our DFT code", "known_error": "In our tests on 74 crystals, 83 quadrupole couplings of various elements lay typically 10% from the measured ones, and within 25% four times in five, though small ones can be far off."}, "notes": ["The gradients are for atoms at rest. Vzz is the tensor's principal value of largest size. A coupling is the size of eQVzz/h, for the isotope's tabulated quadrupole moment Q (Stone, IAEA, INDC(NDS)-0833, 2021). A site's number counts its element's sites in the structure's order.", "Spin–orbit coupling is left out, which can move the gradients at and beside Sn. In our tests it moved some heavy elements' by next to nothing, and Bi's in Bi₂Se₃ by over half."], "caution": "Some of these results are doubtful; see the notes after them.", "structure": {"cell": {"a": 3.731, "b": 6.427, "c": 10.558}, "sites": [["Y", "2a", 0, 0, 0], ["Ni", "2d", 0.5, 0, 0.5], ["Ni", "8l", 0, 0.1877, 0.3866], ["Sn", "4j", 0.5, 0, 0.2576]], "relaxed_in": "r²SCAN", "starting_structure": "a calculated one from the Alexandria database"}, "values": {"sites": {"Y": {"Vzz_1e21_V_per_m2": 8.76, "asymmetry": 0.25}, "Ni1": {"Vzz_1e21_V_per_m2": 0.72, "asymmetry": 0.11, "Vzz_axis": "along a", "isotope": "61Ni", "quadrupole_coupling_size_MHz": 2.83, "highest_NQR_line_MHz": 1.42}, "Ni2": {"Vzz_1e21_V_per_m2": -1.7, "asymmetry": 0.42, "Vzz_axis": "towards a neighbouring Ni", "isotope": "61Ni", "quadrupole_coupling_size_MHz": 6.66, "highest_NQR_line_MHz": 3.43}, "Sn": {"Vzz_1e21_V_per_m2": -11.2, "asymmetry": 0.59}}}, "ground_state": {"method": "r²SCAN", "program": "our DFT code", "energy_above_hull_meV_per_atom": 132, "magnetic_order": "none"}, "notes_on_the_results": {"notes": ["By Löwdin's projections, Ni1's d orbitals hold 8.89 electrons, and dxy + dx²−y² − (dxz + dyz)/2 − dz² is +0.08, with z along the axis of Vzz; Ni2's d orbitals hold 8.94 electrons, and dxy + dx²−y² − (dxz + dyz)/2 − dz² is +0.02, with z along the axis of Vzz. These counts move charge from anions to cations, so they compare only between sites with like neighbours, and to about 0.03 electron. A positive imbalance makes Vzz more positive, but uneven p orbitals, which aren't counted, often outweigh it.", "The gradient at Ni1 and Ni2 is less sure than the known error says. In our repeats of gradients over 0.3 × 10²¹ V/m² that passed our other checks, our DFT code's and VASP's sizes differed by over a quarter at 17 of 48 sites of Ni and 12 of 44 of Ir, against 4% of all others.", "At Y and Sn, a coarser mesh of k-points may change the gradient by up to a quarter, or by 0.04 × 10²¹ V/m² where it is small.", "The remaining notes are on the crystal's structure and ground state.", "Started from a learned potential's guess instead, DFT relaxes the crystal into another form, with space group Immm and 15.64 Å³ per atom, which is 16 meV per atom lower, and which the energy above the hull doesn't count."]}, "run_times": {"this_property": ["Our DFT code, r²SCAN single point with electric field gradients, 2 runs (8 atoms): 22 s (1,600 k-points) and 41 s (3,072 k-points) on 16 vCPUs (Intel Xeon).", "Our DFT code, r²SCAN single point (8 atoms, 800 k-points): 61 s on 4 vCPUs (Intel Xeon).", "Together these used 21 vCPU-minutes."]}}